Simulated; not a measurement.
{"formula": "Hf2MnAl3", "space_group": "R-3m", "property": "relaxed structure and formation energy", "method": {"name": "r²SCAN", "program": "dft", "known_error": "On magnetic metals in our tests, it missed measured formation enthalpies by 0.08 eV per atom and volumes by 2% on average. Its competing phases and elements may have used one too. Put on one zero, their energies agreed within 0.13 meV per atom in nine of ten, but about one magnetic run in fifty ended in another state."}, "notes": ["A learned potential took the relaxation's first steps, and DFT finished it. No distortion of lower symmetry was looked for, except any that an order of spins or orbitals brings, so the crystal may be unstable against one.", "The values with spin–orbit coupling rest on a further run, with no atom moved and the spins started along c. All the others leave it out.", "The hull is built from a list of measured and predicted phases of these elements, in the same method. Most of those were relaxed by a learned potential and then loosely by DFT, which in a few left the potential's cell as it was.", "In our tests the cohesive energies of 22 transition metals missed by 0.4 eV per atom on average, and a compound carries its elements' errors in proportion.", "The states at the Fermi level are averaged over about 0.1 eV.", "The formation energy is relative to hcp Hf, antiferromagnetic δ-Mn (lower in r²SCAN than its usual form) and fcc Al.", "r²SCAN can give a metal moments that are too large, or that the real one lacks, and can choose the wrong order."], "caution": "Some of these results are doubtful; see the notes after them.", "structure": {"cell": {"a": 5.256, "c": 12.74}, "sites": [["Hf", "6c", 0, 0, 0.3729], ["Mn", "3a", 0, 0, 0], ["Al", "9d", 0.5, 0, 0.5]], "relaxed_in": "r²SCAN", "before_relaxation": {"source": "a calculated one from the Alexandria database", "space_group": "R-3m", "cell": {"a": 5.247, "c": 12.66}, "sites": [["Hf", "6c", 0, 0, 0.3718], ["Mn", "3a", 0, 0, 0], ["Al", "9d", 0.5, 0, 0.5]]}}, "values": {"formation_energy_eV_per_atom": -0.481, "energy_above_hull_meV_per_atom": 8, "cohesive_energy_eV_per_atom": 4.94, "band_gap_eV": 0.0, "states_at_fermi_level_per_eV_per_atom": 0.67, "unenhanced_sommerfeld_coefficient_mJ_per_K2_per_mol_of_atoms": 1.58, "density_g_per_cm3": 8.06, "volume_Å3_per_atom": 16.93, "magnetic_order": "antiferromagnetic", "kind_of_order_is_decided_in_this_method": true, "net_moment_μB_per_formula_unit": 0.0, "formation_energy_with_spin_orbit_eV_per_atom": -0.483, "band_gap_with_spin_orbit_eV": 0.0, "states_at_fermi_level_with_spin_orbit_per_eV_per_atom": 0.67, "dimensions_of_bonding": 3, "is_polar": false, "nearest_neighbours_Å": {"Mn–Al": 2.61, "Hf–Al": 3.03}, "neighbours": {"Hf": "9 Al (3 at 3.03 and 6 at 3.09 Å), 3 Mn at 3.08 Å and 4 Hf (3 at 3.20 and 1 at 3.24 Å)", "Mn": "6 Al at 2.61 Å and 6 Hf at 3.08 Å [icosahedron]", "Al": "2 Mn at 2.61 Å, 4 Al at 2.63 Å and 6 Hf (2 at 3.03 and 4 at 3.09 Å) [icosahedron]"}, "lowest_mixture_of_other_formulas": [{"formula": "HfAl2", "space_group": "P6_3/mmc", "share_of_atoms": 0.5, "formation_energy_eV_per_atom": -0.512, "structure_is_from": "the Materials Project"}, {"formula": "HfMnAl", "space_group": "Amm2", "share_of_atoms": 0.5, "formation_energy_eV_per_atom": -0.389, "structure_is_from": "the Materials Project"}], "energy_above_that_mixture_meV_per_atom": -31}, "notes_on_the_results": {"notes": ["The crystal lies 8 meV per atom above another structure of this formula, one from Alexandria in space group P6_3/mmc. That structure has a formation energy of −0.489 eV per atom and 16.9 Å³ per atom, and is listed with 12 atoms in its primitive cell. On its own mesh of k-points, that structure's gap is zero in r²SCAN.", "The relaxed crystal is itself among the listed phases, one from Alexandria.", "In its magnetic order, a distortion strains the crystal by up to 0.2% and shifts atoms by up to 0.03 Å, which is averaged out in the structure that is given."]}, "run_times": {"relaxation_and_ground_state": ["The learned potential PET-OMat, first guess at the structure, which DFT may not use (6 atoms): 10 s on 4 vCPUs (AMD EPYC).", "r²SCAN single point, 8 runs (spin-polarised): from 5 s (6 atoms, 108 k-points) to 61 s (24 atoms, 108 k-points, light settings) on 4 vCPUs, summing to 3.6 min.", "r²SCAN single point, 2 runs (spin-polarised): 3 s (24 atoms, 128 k-points, light settings) and 4 s (12 atoms, 512 k-points) on one H100 GPU.", "r²SCAN single point, 2 runs (24 atoms, spin-polarised): 19 s (128 k-points, light settings) and 31 s (256 k-points) on 16 vCPUs (AMD EPYC).", "r²SCAN relaxation (6 atoms, 7×7×7 k-mesh, spin-polarised, 6 steps): 22 s on 4 vCPUs (Intel Xeon 6975P-C).", "r²SCAN relaxation, 2 runs (spin-polarised, 5 steps): 14 s (12 atoms, 192 k-points) and 27 s (24 atoms, 98 k-points) on 16 vCPUs.", "r²SCAN single point with band energies (24 atoms, 256 k-points, bands at 182 k-points, spin-polarised): 6 s on one H100 GPU.", "r²SCAN single point with density of states (24 atoms, 60 k-points, 480-point k-mesh for the density of states, spin-polarised): 32 s on 16 vCPUs (AMD EPYC).", "r²SCAN+SOC single point with density of states (24 atoms, 60 k-points, 480-point k-mesh for the density of states): 15 min on 16 vCPUs (AMD EPYC).", "Together these used 4.8 vCPU-hours and 13 s of an H100."]}}